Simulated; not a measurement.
{"formula": "Sc6Ni5Rh", "space_group": "Cmmm", "property": "Bader charges", "method": {"name": "r²SCAN, with Bader's analysis of the density", "program": "our DFT code", "known_error": "In our tests on over 100 crystals, our DFT code's and VASP's mean charges of an element differed by 0.01 e in the median, and by about 0.3 e at most, in perchlorates, where our DFT code's match a calculation with all the electrons."}, "notes": ["Sites are numbered by element in the order of the structure's list, and are given only where an element's atoms differ by 0.05 e or more.", "A Bader charge is not an oxidation state: in a salt it's usually smaller, and in an alloy it also counts how the atoms share the space.", "Our own script averages the atoms' charges, and gives any maximum of the density on a bond between two like atoms of a non-metal or metalloid to those atoms.", "Electrons between the atoms, as in an electride, count as an atom's unless the density has a maximum there."], "values": {"mean_charges_e": {"Sc": 1.5, "Ni": -1.43, "Rh": -1.84}, "charges_of_unlike_sites_e": {"Ni1": -1.37, "Ni2": -1.51, "Ni3": -1.38}, "mean_basin_volumes_Å3": {"Sc": 10.7, "Ni": 20.2, "Rh": 24.2}}, "structure": {"cell": {"a": 4.47, "b": 13.412, "c": 6.315}, "sites": [["Sc", "4k", 0, 0, 0.2472], ["Sc", "8n", 0, 0.3321, 0.2486], ["Ni", "2b", 0.5, 0, 0], ["Ni", "4i", 0, 0.1655, 0], ["Ni", "4j", 0, 0.1663, 0.5], ["Rh", "2c", 0.5, 0, 0.5]], "relaxed_in": "r²SCAN", "starting_structure": "a calculated one from the Alexandria database"}, "ground_state": {"method": "r²SCAN", "program": "our DFT code", "energy_above_hull_meV_per_atom": 8, "magnetic_order": "none"}, "run_times": {"this_property": ["Our DFT code, r²SCAN single point with Bader charges (12 atoms, 480 k-points): 18 s on 16 vCPUs (AMD EPYC)."]}}